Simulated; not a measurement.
{"series": "Fluorite oxides with 2 Ca on cation sites and 2 anion vacancies, in a cell of 32 formula units, as a (111) film at 0% strain", "what_changes": "the host", "about": "These values are gathered from the members' own records, and the series may have further members that aren't given here. A pair of members is compared in the methods that have both. The methods disagree on it if two put it in opposite orders, each by more than any stated margin, and it's otherwise too close to tell if one is within that margin. Signs are counted likewise. A percentage is null where the mean size is within the margin. Agreement between methods doesn't show that they're right.", "quantities": [{"quantity": "the monoclinic (P2₁/c) phase's energy over that of the polar phase in the film's named orientation, in meV per formula unit", "methods_and_checks": ["DFT, from structures that the learned potential PET-MAD proposed. Each semilocal functional has its own relaxations, and any other method is a single point on those of r²SCAN+rVV10. A film is a bulk cell, strained from its own composition's stress-free polar phase. This phase takes its lowest orientation on that plane in r²SCAN+rVV10, while the polar one that it's set against isn't turned. The other methods mostly keep that orientation, which needn't be their lowest. The nearest checks against measurements follow, for r²SCAN+rVV10. The tetragonal phase's energy over the monoclinic's at 0 K, against the heats of that change in hot HfO2 and ZrO2: 28% too high on 2 values (mark 30%); the change is 98% off. This missed our marks. Whether the dopants with which one lab found a high remanent polarisation (Y, La, Sr, Ba, Nd, Sm and Er) favour polar over monoclinic HfO2, at 6.25%, more than those with a low one (Al, Ga, In, Mg, Co and Ni): 42 of 42 pairs go the right way. This met our marks. The order within either group wasn't tested. Which way HfO2's phases move with more Y, Sr, Ba, Mg or Ce, against experiment: 5 of 6 go the right way. This met our marks. The wrong one is Mg's."]}, {"quantity": "the tetragonal (P4₂/nmc) phase's energy over that of the polar phase in the film's named orientation, in meV per formula unit", "methods_and_checks": ["DFT, from structures that the learned potential PET-MAD proposed. Each semilocal functional has its own relaxations, and any other method is a single point on those of r²SCAN+rVV10. A film is a bulk cell, strained from its own composition's stress-free polar phase. This phase takes its lowest orientation on that plane in r²SCAN+rVV10, while the polar one that it's set against isn't turned. The other methods mostly keep that orientation, which needn't be their lowest. The nearest checks against measurements follow, for r²SCAN+rVV10. The tetragonal phase's energy over the monoclinic's at 0 K, against the heats of that change in hot HfO2 and ZrO2: 28% too high on 2 values (mark 30%); the change is 98% off. This missed our marks. Whether the dopants with which one lab found a high remanent polarisation (Y, La, Sr, Ba, Nd, Sm and Er) favour polar over monoclinic HfO2, at 6.25%, more than those with a low one (Al, Ga, In, Mg, Co and Ni): 42 of 42 pairs go the right way. This met our marks. The order within either group wasn't tested. Which way HfO2's phases move with more Y, Sr, Ba, Mg or Ce, against experiment: 5 of 6 go the right way. This met our marks. The wrong one is Mg's."], "members": [{"member": "Hf0.5Zr0.5O2", "note": "Its own record lists a doubt. The cell that is listed as tetragonal is so only on average. It has distorted with the cell's own period, and only 53% of the Hf and Zr that could have eight bonds keep them. An undistorted tetragonal phase would lie higher.", "r²SCAN": -11.8, "PBEsol": -14.3, "LDA": -24.7, "HSE06": -13.9}, {"member": "HfO2", "note": "Its own record lists a doubt. The cell that is listed as tetragonal is so only on average. It has distorted with the cell's own period, and only 31% of the Hf and Zr that could have eight bonds keep them. An undistorted tetragonal phase would lie higher.", "r²SCAN": -8.7, "PBEsol": -10.9, "LDA": -16.0, "HSE06": -15.3}, {"member": "ZrO2", "note": "The polar phase isn't kept in LDA. Its own record lists a doubt. The cell that is listed as the polar phase is strongly distorted, and lies 43% of the way to the tetragonal phase. Of the Hf and Zr that could have eight bonds in the tetragonal cell, fewer keep them in r²SCAN (62%) than in r²SCAN+rVV10 (93%). So that cell has distorted there, and part of the difference between the functionals is one of structure.", "HSE06": -11.4}]}, {"quantity": "the best-oriented polar phase's energy over that of the polar phase in the film's named orientation, in meV per formula unit", "methods_and_checks": ["DFT, from structures that the learned potential PET-MAD proposed. Each semilocal functional has its own relaxations, and any other method is a single point on those of r²SCAN+rVV10. A film is a bulk cell, strained from its own composition's stress-free polar phase. This phase takes its lowest orientation on that plane in r²SCAN+rVV10, while the polar one that it's set against isn't turned. The other methods mostly keep that orientation, which needn't be their lowest. The nearest checks against measurements follow, for r²SCAN+rVV10. The tetragonal phase's energy over the monoclinic's at 0 K, against the heats of that change in hot HfO2 and ZrO2: 28% too high on 2 values (mark 30%); the change is 98% off. This missed our marks. Whether the dopants with which one lab found a high remanent polarisation (Y, La, Sr, Ba, Nd, Sm and Er) favour polar over monoclinic HfO2, at 6.25%, more than those with a low one (Al, Ga, In, Mg, Co and Ni): 42 of 42 pairs go the right way. This met our marks. The order within either group wasn't tested. Which way HfO2's phases move with more Y, Sr, Ba, Mg or Ce, against experiment: 5 of 6 go the right way. This met our marks. The wrong one is Mg's."], "members": [{"member": "Hf0.5Zr0.5O2", "r²SCAN+rVV10": 0.0, "r²SCAN": 0.0, "PBEsol": 0.0, "LDA": 0.0, "HSE06": 0.0}, {"member": "HfO2", "r²SCAN+rVV10": 0.0, "r²SCAN": 0.0, "PBEsol": 0.0, "LDA": 0.0, "HSE06": 0.0}, {"member": "ZrO2", "note": "The polar phase isn't kept in LDA. Its own record lists a doubt. The cell that is listed as the polar phase is strongly distorted, and lies 43% of the way to the tetragonal phase. The cell that is listed as the best-oriented polar phase is strongly distorted, and lies 43% of the way to the tetragonal phase.", "r²SCAN+rVV10": 0.0, "r²SCAN": 0.0, "PBEsol": 0.0, "HSE06": 0.0}], "agreement": {"margin": 2.0, "all methods": {"on_each_member's_sign": {"agree": 0, "disagree": 0, "too_close_to_tell": 3}, "on_each_pair's_order": {"agree": 0, "disagree": 0, "too_close_to_tell": 3}}, "r²SCAN against r²SCAN+rVV10": {"on_each_member's_sign": {"agree": 0, "disagree": 0, "too_close_to_tell": 3}, "on_each_pair's_order": {"agree": 0, "disagree": 0, "too_close_to_tell": 3}, "mean_difference": 0.0, "mean_absolute_difference_as_percent_of_the_mean_size": null, "mean_absolute_difference_in_changes_between_members_as_percent_of_their_mean_size": null}, "PBEsol against r²SCAN+rVV10": {"on_each_member's_sign": {"agree": 0, "disagree": 0, "too_close_to_tell": 3}, "on_each_pair's_order": {"agree": 0, "disagree": 0, "too_close_to_tell": 3}, "mean_difference": 0.0, "mean_absolute_difference_as_percent_of_the_mean_size": null, "mean_absolute_difference_in_changes_between_members_as_percent_of_their_mean_size": null}, "HSE06 against r²SCAN+rVV10": {"on_each_member's_sign": {"agree": 0, "disagree": 0, "too_close_to_tell": 3}, "on_each_pair's_order": {"agree": 0, "disagree": 0, "too_close_to_tell": 3}, "mean_difference": 0.0, "mean_absolute_difference_as_percent_of_the_mean_size": null, "mean_absolute_difference_in_changes_between_members_as_percent_of_their_mean_size": null}, "LDA against r²SCAN+rVV10": {"on_each_member's_sign": {"agree": 0, "disagree": 0, "too_close_to_tell": 2}, "on_each_pair's_order": {"agree": 0, "disagree": 0, "too_close_to_tell": 1}, "mean_difference": 0.0, "mean_absolute_difference_as_percent_of_the_mean_size": null, "mean_absolute_difference_in_changes_between_members_as_percent_of_their_mean_size": null}}}, {"quantity": "the polar phase's gap, in eV", "methods_and_checks": ["DFT, from structures that the learned potential PET-MAD proposed. Each semilocal functional has its own relaxations, and any other method is a single point on those of r²SCAN+rVV10. A film is a bulk cell, strained from its own composition's stress-free polar phase. The gap counts a defect's level. The nearest checks against measurements follow. The HSE06 gap, against a film of Hf0.5Zr0.5O2: 6% too high on 1 value (mark 10%). This met our marks."], "members": [{"member": "Hf0.5Zr0.5O2", "r²SCAN+rVV10": 3.95, "r²SCAN": 4.02, "PBEsol": 3.55, "LDA": 3.52, "HSE06": 5.09}, {"member": "HfO2", "r²SCAN+rVV10": 4.0, "r²SCAN": 4.09, "PBEsol": 3.6, "LDA": 3.55, "HSE06": 5.16}, {"member": "ZrO2", "note": "The polar phase isn't kept in LDA. Its own record lists a doubt. The cell that is listed as the polar phase is strongly distorted, and lies 43% of the way to the tetragonal phase.", "r²SCAN+rVV10": 4.21, "r²SCAN": 4.22, "PBEsol": 3.71, "HSE06": 5.33}], "agreement": {"margin": 0.03, "all methods": {"on_each_member's_sign": {"agree": 3, "disagree": 0}, "on_each_pair's_order": {"agree": 2, "disagree": 0, "too_close_to_tell": 1}}, "r²SCAN against r²SCAN+rVV10": {"on_each_member's_sign": {"agree": 3, "disagree": 0}, "on_each_pair's_order": {"agree": 3, "disagree": 0}, "mean_difference": 0.0567, "mean_absolute_difference_as_percent_of_the_mean_size": 1.4, "mean_absolute_difference_in_changes_between_members_as_percent_of_their_mean_size": 30.8}, "PBEsol against r²SCAN+rVV10": {"on_each_member's_sign": {"agree": 3, "disagree": 0}, "on_each_pair's_order": {"agree": 3, "disagree": 0}, "mean_difference": -0.433, "mean_absolute_difference_as_percent_of_the_mean_size": 10.7, "mean_absolute_difference_in_changes_between_members_as_percent_of_their_mean_size": 38.5}, "HSE06 against r²SCAN+rVV10": {"on_each_member's_sign": {"agree": 3, "disagree": 0}, "on_each_pair's_order": {"agree": 3, "disagree": 0}, "mean_difference": 1.14, "mean_absolute_difference_as_percent_of_the_mean_size": 28.1, "mean_absolute_difference_in_changes_between_members_as_percent_of_their_mean_size": 15.4}, "LDA against r²SCAN+rVV10": {"on_each_member's_sign": {"agree": 2, "disagree": 0}, "on_each_pair's_order": {"agree": 0, "disagree": 0, "too_close_to_tell": 1}, "mean_difference": -0.44, "mean_absolute_difference_as_percent_of_the_mean_size": 11.1, "mean_absolute_difference_in_changes_between_members_as_percent_of_their_mean_size": 40.0}}}, {"quantity": "the barrier to uniform reversal by the tetragonal structure, in meV per formula unit", "methods_and_checks": ["DFT, from structures that the learned potential PET-MAD proposed. Each semilocal functional has its own relaxations, and any other method is a single point on those of r²SCAN+rVV10. A film is a bulk cell, strained from its own composition's stress-free polar phase. A barrier is its top over the starting state, so it leaves out the larger climb from any lower structure on the way. Barriers have no measured values. The nearest checks against measurements follow, for r²SCAN+rVV10. The steepest slope of a uniform reversal's energy against its polarisation, on the route where it's least, against the coercive fields along c of (111) HfO2 films with Ce, Y or Zr: 7.7 times as large on 5 values (mark 50%). This missed our marks. Films switch by nuclei and moving walls."], "members": [{"member": "Hf0.5Zr0.5O2", "r²SCAN+rVV10": 47.2, "r²SCAN": 47.1, "PBEsol": 44.5, "LDA": 40.9, "HSE06": 46.3}, {"member": "HfO2", "r²SCAN+rVV10": 58.3, "r²SCAN": 54.9, "PBEsol": 52.1, "LDA": 54.4, "HSE06": 50.4}, {"member": "ZrO2", "note": "No value, as the reversed state relaxed to a structure nearer to the tetragonal phase."}], "agreement": {"margin": 2.0, "all methods": {"on_each_member's_sign": {"agree": 2, "disagree": 0}, "on_each_pair's_order": {"agree": 1, "disagree": 0}}, "r²SCAN against r²SCAN+rVV10": {"on_each_member's_sign": {"agree": 2, "disagree": 0}, "on_each_pair's_order": {"agree": 1, "disagree": 0}, "mean_difference": -1.75, "mean_absolute_difference_as_percent_of_the_mean_size": 3.3, "mean_absolute_difference_in_changes_between_members_as_percent_of_their_mean_size": 29.7}, "PBEsol against r²SCAN+rVV10": {"on_each_member's_sign": {"agree": 2, "disagree": 0}, "on_each_pair's_order": {"agree": 1, "disagree": 0}, "mean_difference": -4.45, "mean_absolute_difference_as_percent_of_the_mean_size": 8.4, "mean_absolute_difference_in_changes_between_members_as_percent_of_their_mean_size": 31.5}, "LDA against r²SCAN+rVV10": {"on_each_member's_sign": {"agree": 2, "disagree": 0}, "on_each_pair's_order": {"agree": 1, "disagree": 0}, "mean_difference": -5.1, "mean_absolute_difference_as_percent_of_the_mean_size": 9.7, "mean_absolute_difference_in_changes_between_members_as_percent_of_their_mean_size": 21.6}, "HSE06 against r²SCAN+rVV10": {"on_each_member's_sign": {"agree": 2, "disagree": 0}, "on_each_pair's_order": {"agree": 1, "disagree": 0}, "mean_difference": -4.4, "mean_absolute_difference_as_percent_of_the_mean_size": 8.3, "mean_absolute_difference_in_changes_between_members_as_percent_of_their_mean_size": 63.1}}}, {"quantity": "the barrier to uniform reversal across the cation planes, in meV per formula unit", "methods_and_checks": ["DFT, from structures that the learned potential PET-MAD proposed. Each semilocal functional has its own relaxations, and any other method is a single point on those of r²SCAN+rVV10. A film is a bulk cell, strained from its own composition's stress-free polar phase. A barrier is its top over the starting state, so it leaves out the larger climb from any lower structure on the way. Barriers have no measured values. The nearest checks against measurements follow, for r²SCAN+rVV10. The steepest slope of a uniform reversal's energy against its polarisation, on the route where it's least, against the coercive fields along c of (111) HfO2 films with Ce, Y or Zr: 7.7 times as large on 5 values (mark 50%). This missed our marks. Films switch by nuclei and moving walls."], "members": [{"member": "Hf0.5Zr0.5O2", "r²SCAN+rVV10": 144.4, "r²SCAN": 152.9, "PBEsol": 144.3, "LDA": 145.5, "HSE06": 167.7}, {"member": "HfO2", "r²SCAN+rVV10": 157.1, "r²SCAN": 165.7, "PBEsol": 156.1, "LDA": 157.2, "HSE06": 178.0}, {"member": "ZrO2", "note": "The polar phase isn't kept in LDA. Its own record lists a doubt. The cell that is listed as the polar phase is strongly distorted, and lies 43% of the way to the tetragonal phase.", "r²SCAN": 160.2, "PBEsol": 152.7, "HSE06": 179.1}]}, {"quantity": "the barrier on the lowest free path found, in meV per formula unit", "methods_and_checks": ["DFT, from structures that the learned potential PET-MAD proposed. Each semilocal functional has its own relaxations, and any other method is a single point on those of r²SCAN+rVV10. A film is a bulk cell, strained from its own composition's stress-free polar phase. A barrier is its top over the starting state, so it leaves out the larger climb from any lower structure on the way. On a free path the rows of atoms needn't reverse in step, so its barrier depends on the cell's size. The main method is r²SCAN+rVV10. The other methods have only the saddle that is highest in the main one. Barriers have no measured values. The nearest checks against measurements follow, for r²SCAN+rVV10. The steepest slope of a uniform reversal's energy against its polarisation, on the route where it's least, against the coercive fields along c of (111) HfO2 films with Ce, Y or Zr: 7.7 times as large on 5 values (mark 50%). This missed our marks. Films switch by nuclei and moving walls."], "members": [{"member": "Hf0.5Zr0.5O2", "r²SCAN+rVV10": 28.2, "r²SCAN": 33.1, "PBEsol": 29.7, "LDA": 28.2, "HSE06": 38.3}, {"member": "HfO2", "r²SCAN+rVV10": 28.0, "r²SCAN": 32.9, "PBEsol": 29.2, "LDA": 27.7, "HSE06": 36.2}, {"member": "ZrO2", "note": "The polar phase isn't kept in LDA. Not every route had a reversed state to search towards. Its own record lists a doubt. The cell that is listed as the polar phase is strongly distorted, and lies 43% of the way to the tetragonal phase.", "r²SCAN": 55.7, "PBEsol": 54.1, "HSE06": 57.1}]}, {"quantity": "the polarisation that reverses by the tetragonal structure, in μC/cm²", "methods_and_checks": ["DFT, from structures that the learned potential PET-MAD proposed. Each semilocal functional has its own relaxations, and any other method is a single point on those of r²SCAN+rVV10. A film is a bulk cell, strained from its own composition's stress-free polar phase. The nearest checks against measurements follow, for r²SCAN+rVV10. The polarisation by the tetragonal route, against spontaneous ones inferred from Y-doped HfO2 films: 12% off on 3 values (mark 20%). This met our marks. That polarisation, against √3 times the remanent one of (111) HfO2 films with Ce, Y or Zr: 2.1 times as large on 5 values (mark 20%); the changes are 46% off; 2 of 2 go the right way. This missed our marks. A remanent value counts only the part of a film that is polar and switches."], "members": [{"member": "Hf0.5Zr0.5O2", "r²SCAN+rVV10": 43.6, "r²SCAN": 42.4, "PBEsol": 44.6, "LDA": 45.6}, {"member": "HfO2", "r²SCAN+rVV10": 44.7, "r²SCAN": 43.4, "PBEsol": 45.2, "LDA": 47.3}, {"member": "ZrO2", "note": "No value, as the reversed state relaxed to a structure nearer to the tetragonal phase."}], "agreement": {"margin": 0.3, "all methods": {"on_each_member's_sign": {"agree": 2, "disagree": 0}, "on_each_pair's_order": {"agree": 1, "disagree": 0}}, "r²SCAN against r²SCAN+rVV10": {"on_each_member's_sign": {"agree": 2, "disagree": 0}, "on_each_pair's_order": {"agree": 1, "disagree": 0}, "mean_difference": -1.25, "mean_absolute_difference_as_percent_of_the_mean_size": 2.8, "mean_absolute_difference_in_changes_between_members_as_percent_of_their_mean_size": 9.1}, "PBEsol against r²SCAN+rVV10": {"on_each_member's_sign": {"agree": 2, "disagree": 0}, "on_each_pair's_order": {"agree": 1, "disagree": 0}, "mean_difference": 0.75, "mean_absolute_difference_as_percent_of_the_mean_size": 1.7, "mean_absolute_difference_in_changes_between_members_as_percent_of_their_mean_size": 45.5}, "LDA against r²SCAN+rVV10": {"on_each_member's_sign": {"agree": 2, "disagree": 0}, "on_each_pair's_order": {"agree": 1, "disagree": 0}, "mean_difference": 2.3, "mean_absolute_difference_as_percent_of_the_mean_size": 5.2, "mean_absolute_difference_in_changes_between_members_as_percent_of_their_mean_size": 54.5}}}, {"quantity": "the polarisation that reverses across the cation planes, in μC/cm²", "methods_and_checks": ["DFT, from structures that the learned potential PET-MAD proposed. Each semilocal functional has its own relaxations, and any other method is a single point on those of r²SCAN+rVV10. A film is a bulk cell, strained from its own composition's stress-free polar phase. The nearest checks against measurements follow, for r²SCAN+rVV10. The polarisation by the tetragonal route, against spontaneous ones inferred from Y-doped HfO2 films: 12% off on 3 values (mark 20%). This met our marks. That polarisation, against √3 times the remanent one of (111) HfO2 films with Ce, Y or Zr: 2.1 times as large on 5 values (mark 20%); the changes are 46% off; 2 of 2 go the right way. This missed our marks. A remanent value counts only the part of a film that is polar and switches."], "members": [{"member": "Hf0.5Zr0.5O2", "r²SCAN+rVV10": 64.2, "r²SCAN": 65.0, "PBEsol": 63.9, "LDA": 64.3}, {"member": "HfO2", "r²SCAN+rVV10": 64.8, "r²SCAN": 65.6, "PBEsol": 64.5, "LDA": 64.4}, {"member": "ZrO2", "note": "The polar phase isn't kept in LDA. Its own record lists a doubt. The cell that is listed as the polar phase is strongly distorted, and lies 43% of the way to the tetragonal phase.", "r²SCAN": 76.5, "PBEsol": 76.5}]}]}